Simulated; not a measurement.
{"formula": "Cu2CdO4", "space_group": "I4_1/a", "property": "Seebeck coefficient against doping and temperature", "of": {"carriers": "electrons"}, "method": {"name": "Boltzmann equation at a constant relaxation time, on r²SCAN's bands with spin–orbit coupling", "program": "The DFT code and BoltzTraP2 26.3.1", "known_error": "In our tests on 18 doped crystals with gaps under 1 eV in r²SCAN, it missed 76 measured coefficients by 24 μV/K in the median, and nine in ten by under 100."}, "notes": ["BoltzTraP2 interpolated the bands from 85 k-points that symmetry leaves distinct, and misses further points near the edges by about 1 meV.", "The undoped values hang on the gap, and the coefficient above all on the assumption that electrons and holes have the same relaxation time. At 300 K they hold only for a perfect crystal, since a real one's defects can outnumber so few carriers. At 300 K the coefficient can be tens of μV/K off, since the sums count no state over 18 kT from the Fermi level.", "Each mass is that of one parabolic band with as many electrons and the same conductivity or Seebeck coefficient. Those are of the electrons alone, and count the undoped crystal's own among them.", "The values without an axis are for grains of all orientations side by side.", "While one sign of carrier conducts, the coefficient depends on how the relaxation time changes with energy, and not on its length. The second set of values has scattering in proportion to the density of states, which in doped crystals missed measurements by more, nearly always falling short, and sometimes had the wrong sign.", "The highest power factor is sought among the dopings of 10¹⁷ to 10²¹ per cm³ that give the coefficient the carriers' own sign, and leave the Fermi level within 0.5 eV of the gap.", "Doping only moves the Fermi level in the static crystal's bands, which is crude at 10²¹ per cm³. Phonon drag and polarons are left out, and whether the crystal can be so doped or so heated isn't calculated.", "The remaining notes are on the crystal's structure and ground state.", "The gap of an oxide of Zn, Cd, In or tetravalent Sn in r²SCAN is often half the real one."], "caution": "Some of these results are doubtful; see the notes after them.", "values": {"net_doping_per_cm3": [1e+18, 1e+19, 1e+20, 1e+21], "seebeck_coefficient_microvolt_per_K": {"300 K": [-628, -430, -233, -66], "600 K": [-399, -487, -303, -117], "900 K": [-246, -298, -328, -149]}, "seebeck_coefficient_with_scattering_by_density_of_states_microvolt_per_K": {"300 K": [-604, -406, -213, -48], "600 K": [-483, -466, -277, -89], "900 K": [-343, -359, -303, -116]}, "seebeck_coefficient_by_axis_microvolt_per_K": {"a": {"300 K": [-624, -426, -230, -62], "600 K": [-482, -486, -297, -111], "900 K": [-312, -344, -325, -143]}, "c": {"300 K": [-650, -452, -257, -84], "600 K": [-98, -492, -333, -142], "900 K": [-49, -141, -340, -175]}}, "conductivity_over_relaxation_time_1e18_per_ohm_m_s": {"300 K": [0.014, 0.14, 1.4, 14], "600 K": [0.034, 0.14, 1.4, 13], "900 K": [0.35, 0.4, 1.4, 12]}, "conductivity_over_relaxation_time_by_axis_1e18_per_ohm_m_s": {"a": {"300 K": [0.018, 0.18, 1.8, 17], "600 K": [0.04, 0.18, 1.7, 16], "900 K": [0.39, 0.46, 1.7, 15]}, "c": {"300 K": [0.0053, 0.053, 0.55, 7.3], "600 K": [0.022, 0.068, 0.66, 7.7], "900 K": [0.26, 0.27, 0.76, 7.7]}}, "undoped_seebeck_coefficient_microvolt_per_K": {"300 K": -319, "600 K": -265, "900 K": -240}, "undoped_seebeck_coefficient_with_scattering_by_density_of_states_microvolt_per_K": {"300 K": -459, "600 K": -411, "900 K": -341}, "undoped_seebeck_coefficient_by_axis_microvolt_per_K": {"a": {"300 K": -616, "600 K": -394, "900 K": -307}, "c": {"300 K": 494, "600 K": 108, "900 K": -39}}, "undoped_conductivity_over_relaxation_time_1e18_per_ohm_m_s": {"300 K": 3.2e-05, "600 K": 0.029, "900 K": 0.34}, "undoped_conductivity_over_relaxation_time_by_axis_1e18_per_ohm_m_s": {"a": {"300 K": 3.6e-05, "600 K": 0.032, "900 K": 0.38}, "c": {"300 K": 2.6e-05, "600 K": 0.022, "900 K": 0.26}}, "undoped_carriers_of_each_sign_per_cm3": {"300 K": 1500000000000000.0, "600 K": 1.5e+18, "900 K": 2e+19}, "fermi_level_above_the_conduction_band_bottom_eV": {"300 K": [-0.13, -0.07, 0.0, 0.13], "600 K": [-0.27, -0.18, -0.06, 0.11], "900 K": [-0.26, -0.25, -0.13, 0.09]}, "conductivity_mass_in_electron_masses": {"300 K": [2.0, 2.0, 2.0, 2.0], "600 K": [2.0, 2.0, 2.0, 2.1], "900 K": [2.1, 2.1, 2.2, 2.3]}, "seebeck_mass_in_electron_masses": {"300 K": [2.8, 2.8, 2.7, 2.2], "600 K": [2.5, 2.4, 2.4, 2.2], "900 K": [2.2, 2.2, 2.2, 2.0]}, "highest_power_factor_over_relaxation_time_1e10_W_per_m_K2_s": {"300 K": 8.8, "600 K": 20, "900 K": 28}, "doping_at_that_power_factor_per_cm3": {"300 K": 3e+20, "600 K": 6e+20, "900 K": 8e+20}, "seebeck_coefficient_at_that_power_factor_microvolt_per_K": {"300 K": -155, "600 K": -160, "900 K": -171}, "gap_of_these_bands_eV": 0.6}, "structure": {"origin_choice": 2, "cell": {"a": 5.648, "c": 9.355}, "sites": [["Cu", "8c", 0, 0, 0], ["Cd", "4b", 0, 0.25, 0.625], ["O", "16f", 0.1422, 0.0284, 0.8251]], "relaxed_in": "r²SCAN", "starting_structure": "a calculated one from the Materials Project"}, "ground_state": {"method": "r²SCAN", "program": "dft", "energy_above_hull_meV_per_atom": 0, "magnetic_order": "none"}, "notes_on_the_results": {"notes": ["The undoped crystal's own electrons and holes change the coefficient by 10 μV/K or more up to 10¹⁹ per cm³ at 600 K and up to 10²⁰ at 900 K, and the second set's often at heavier doping and lower temperature too. Those values hang on the gap, and on giving electrons and holes the same relaxation time. r²SCAN usually makes a gap too narrow. HSE06 gives these bands a gap of 1.76 eV.", "The bands have a gap of 0.60 eV, against a gap of 0.60 eV without spin–orbit coupling.", "Within 0.3 eV of their bottom, the conduction bands have minima at Γ (one valley)."]}, "run_times": {"this_property": ["r²SCAN+SOC single point with band energies, 2 runs (14 atoms, 5×5×5 k-mesh): 15 s (bands at 39 k-points) and 21 s (bands at 74 k-points) on 16 vCPUs (AMD EPYC).", "BoltzTraP2, band interpolation and Boltzmann transport (14 atoms, 12 bands, 85 irreducible k-points): 4 s on 4 vCPUs (AMD EPYC).", "BoltzTraP2, band interpolation and search for valleys (14 atoms, 12 bands, 85 irreducible k-points): 2 s on 4 vCPUs (AMD EPYC).", "Together these used 10 vCPU-minutes."]}}